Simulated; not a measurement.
{"formula": "AuInS", "space_group": "P2_1/c", "property": "spin–orbit splittings at the band edges", "method": {"name": "r²SCAN with spin–orbit coupling", "program": "dft", "known_error": "In our tests on 11 semiconductors with no atom heavier than tellurium, r²SCAN's split-off energies were typically 5% under the measured ones (in Carrier and Wei, arXiv:cond-mat/0403409), while its gaps are usually too narrow, and its spin splittings have had only one test against measurement (Sakano et al., arXiv:1205.3005)."}, "notes": ["The bands, and so the gap, were made self-consistent with spin–orbit coupling, with no atom moved.", "The crystal has an inversion, which with time reversal keeps every level twofold, so no band's spins are split.", "Coordinates of k are in the reciprocal axes of the conventional cell.", "The remaining notes are on the crystal's structure and ground state.", "The gap in r²SCAN is typically 20 to 30% too narrow, by our tests."], "structure": {"cell": {"a": 6.608, "b": 6.419, "c": 7.206, "beta": 114.58}, "sites": [["Au", "4e", 0.2342, 0.2417, 0.2561], ["In", "4e", 0.3674, 0.6139, 0.1963], ["S", "4e", 0.1397, 0.6263, 0.8017]], "relaxed_in": "r²SCAN", "starting_structure": "a calculated one from the Alexandria database"}, "values": {"r²SCAN_gap_without_the_coupling_eV": 1.13, "r²SCAN_gap_with_the_coupling_eV": 1.14, "valence_top_at": "near k = (0.26, 0, −0.54)", "conduction_bottom_at": "near k = (0.41, 0, 0.05)", "valence_spin_splitting_meV": 0, "valence_spin_splitting_coefficient_α_eV_Å": 0, "conduction_spin_splitting_meV": 0, "conduction_spin_splitting_coefficient_α_eV_Å": 0}, "ground_state": {"method": "r²SCAN", "program": "dft", "energy_above_hull_meV_per_atom": 42, "magnetic_order": "none"}, "notes_on_the_results": {"notes": ["Without the coupling, neither edge is a threefold level that lies clear of the other bands, so no split-off energy is given."]}, "run_times": {"this_property": ["r²SCAN+SOC single point with band energies (12 atoms, 36 k-points, with a search for the band edges over many further k-points): 19 s on 16 vCPUs (AMD EPYC)."]}}